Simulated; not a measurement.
{"formula": "ScIn(PO4)2", "space_group": "I-4m2", "property": "effective masses", "method": {"name": "r²SCAN without spin–orbit coupling or phonons, as the bare bands' conductivity masses, averaged over each edge's carriers at 300 K", "program": "The DFT code and BoltzTraP2 26.3.1", "known_error": "In our tests against HSE06 with spin–orbit coupling, r²SCAN's mean masses were 8% off for the electrons of 12 semiconductors and 13% off for the holes of nine, which were mostly too light."}, "notes": ["A carrier's mass is the harmonic mean over directions.", "The distance to the next band is the least at one k-point, among the states within 0.1 eV of the edge.", "The remaining notes are on the crystal's structure and ground state.", "The gap in r²SCAN is typically 20 to 30% too narrow, by our tests."], "values": {"electron_mass_mₑ": 0.56, "electron_masses_by_direction_mₑ": {"in the ab plane": 0.49, "along c": 0.77}, "electron_density_of_states_mass_mₑ": 0.56, "effective_density_of_conduction_states_at_300_K_per_cm3": 1e+19, "conduction_bottom_at": "Γ", "distance_to_the_next_conduction_band_eV": 0.48, "hole_mass_mₑ": 2.7, "hole_masses_by_direction_mₑ": {"in the ab plane": 2.0, "along c": 8.2}, "hole_density_of_states_mass_mₑ": 3.8, "effective_density_of_valence_states_at_300_K_per_cm3": 1.9e+20, "valence_top_at": "Γ", "distance_to_the_next_valence_band_eV": 0.16}, "structure": {"cell": {"a": 6.642, "c": 5.847}, "sites": [["Sc", "2a", 0, 0, 0], ["In", "2c", 0, 0.5, 0.25], ["P", "2b", 0, 0, 0.5], ["P", "2d", 0, 0.5, 0.75], ["O", "8i", 0.177, 0, 0.6698], ["O", "8i", 0.319, 0, 0.0848]], "relaxed_in": "r²SCAN", "starting_structure": "a calculated one, made by putting other elements into a structure from the Materials Project or the Crystallography Open Database and relaxing it with the learned potential PET-OMat"}, "ground_state": {"method": "r²SCAN", "program": "dft", "energy_above_hull_meV_per_atom": 17, "magnetic_order": "none"}, "run_times": {"this_property": ["r²SCAN single point with band energies, 4 runs (12 atoms, 4×4×4 k-mesh): from 7 s (bands at 1 k-point) to 20 s (bands at 132 k-points) on 4 vCPUs (AMD EPYC), summing to 50 s.", "r²SCAN single point with band energies, 2 runs (12 atoms, 4×4×4 k-mesh, bands at 320 k-points): 12 s each on 16 vCPUs (AMD EPYC).", "BoltzTraP2, band interpolation and Boltzmann transport (12 atoms, 4 bands, 225 irreducible k-points): 5 s on 4 vCPUs (AMD EPYC).", "Together these used 10 vCPU-minutes."]}}